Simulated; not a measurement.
{"formula": "CaAl2O4", "space_group": "P6_3", "property": "relaxed structure and formation energy", "method": {"name": "r²SCAN", "program": "dft", "known_error": "On oxides and halides in our tests, it missed measured formation enthalpies by 0.07 eV per atom and volumes by 1% on average. Its competing phases and elements may have used one too. Put on one zero, their energies agreed within 0.13 meV per atom in nine of ten, but about one magnetic run in fifty ended in another state."}, "notes": ["A learned potential took the relaxation's first steps, and DFT finished it. No distortion of lower symmetry was looked for, except any that an order of spins or orbitals brings, so the crystal may be unstable against one.", "The hull is built from a list of measured and predicted phases of these elements, in the same method. Most of those were relaxed by a learned potential and then loosely by DFT, which in a few left the potential's cell as it was.", "A label such as Ca1 counts that element's sites, in the structure's order.", "The formation energy is relative to fcc Ca, fcc Al and O₂ molecules.", "A real form can lie above another if it is made at high pressure or temperature. DFT can also misrank two forms, as r²SCAN puts rutile above anatase, and hcp Co above bcc.", "The gap in r²SCAN is typically 20 to 30% too narrow, by our tests."], "values": {"formation_energy_eV_per_atom": -3.307, "energy_above_hull_meV_per_atom": 20, "cohesive_energy_eV_per_atom": 6.25, "band_gap_eV": 4.97, "gap_is_direct": true, "least_direct_gap_eV": 4.97, "density_g_per_cm3": 2.94, "volume_Å3_per_atom": 12.76, "magnetic_order": "none", "dimensions_of_bonding": 3, "is_polar": true, "nearest_neighbours_Å": {"Al–O": 1.75, "Ca–O": 2.28}, "neighbours": {"Ca1": "9 O (3 at 2.33, 3 at 2.97 and 3 at 2.99 Å) [3 more O at 3.47 Å]", "Ca2": "6 O (3 at 2.35 and 3 at 2.50 Å) [CaO₆ octahedron, angles 76 to 98°]", "Ca3": "6 O (3 at 2.28 and 3 at 2.50 Å)", "Al1 and Al2": "4 O at 1.75 to 1.77 Å [AlO₄ tetrahedron, angles 102 to 116°]", "O1": "2 Al at 1.77 Å (126° apart) and 2 Ca at 2.50 Å", "O2 and O3": "2 Al at 1.75 to 1.76 Å (121 to 130° apart) and 2 Ca (1 at 2.28 to 2.33 and 1 at 2.97 to 2.99 Å)", "O4": "2 Al at 1.75 and 1.76 Å (115° apart) and 1 Ca at 2.35 Å"}, "shortest_distances_of_other_pairs_Å": {"Al–Al": 2.96, "Ca–Al": 3.0, "Ca–Ca": 3.5}, "lowest_mixture_of_other_formulas": [{"formula": "Ca5Al6O14", "space_group": "Cmc2_1", "share_of_atoms": 0.51, "formation_energy_eV_per_atom": -3.314, "structure_is_from": "the Materials Project"}, {"formula": "CaAl4O7", "space_group": "C2/c", "share_of_atoms": 0.49, "formation_energy_eV_per_atom": -3.317, "structure_is_from": "the Materials Project"}], "energy_above_that_mixture_meV_per_atom": 8}, "measured": ["Measured on CaAl2O4 (monoclinic, P21/c): density 2.98 g/cm³ (298 K).", "Measured on CaAl2O4 (monoclinic, P21/c): density 2.95 g/cm³.", "Measured on CaAl2O4 (monoclinic, P21/c): density 2.89 g/cm³.", "Measured on CaAl2O4 (P21/c): formation enthalpy -2320 kJ/mol (298 K, thermochemical tables).", "Measured on CaAl2O4 (P21/c): formation enthalpy -2327 kJ/mol (298 K).", "Measured on CaAl2O4 (orthorhombic): formation enthalpy -3.444 eV/atom.", "Measured on CaAl2O4 (P21/c): volume 12.76 Å³/atom (diffraction).", "Measured on CaAl2O4 (P21/c): volume 12.73 Å³/atom (diffraction)."], "structure": {"cell": {"a": 8.745, "c": 8.094}, "sites": [["Ca", "2a", 0, 0, 0], ["Ca", "2b", "1/3", "2/3", 0.0031], ["Ca", "2b", "1/3", "2/3", 0.5708], ["Al", "6c", 0.0207, 0.3392, 0.705], ["Al", "6c", 0.0278, 0.3419, 0.3118], ["O", "6c", 0.0984, 0.553, 0.787], ["O", "6c", 0.111, 0.2244, 0.8033], ["O", "6c", 0.1216, 0.3837, 0.5092], ["O", "6c", 0.2081, 0.7909, 0.1768]], "relaxed_in": "r²SCAN", "before_relaxation": {"source": "a calculated one from the Materials Project", "space_group": "P6_3", "cell": {"a": 8.836, "c": 8.203}, "sites": [["Ca", "2a", 0, 0, 0], ["Ca", "2b", "1/3", "2/3", 0.0106], ["Ca", "2b", "1/3", "2/3", 0.578], ["Al", "6c", 0.0209, 0.3391, 0.7105], ["Al", "6c", 0.0281, 0.3431, 0.318], ["O", "6c", 0.0981, 0.5524, 0.793], ["O", "6c", 0.1123, 0.2257, 0.8091], ["O", "6c", 0.121, 0.385, 0.5151], ["O", "6c", 0.2078, 0.7906, 0.1838]]}}, "notes_on_the_results": {"notes": ["Through its 9 O, Ca1 shares faces with 2 Ca, edges with 6 Al, and corners with 3 Ca and 6 Al. Through its 6 O, Ca2 shares a face with 1 Ca, and corners with 12 Al. Through its 6 O, Ca3 shares a face with 1 Ca, edges with 3 Al, and corners with 3 Ca (Ca–O–Ca 150°) and 6 Al. Through its 4 O, Al1 shares edges with 2 Ca, and corners with 3 Ca and 4 Al (Al–O–Al 115 to 130°). Through its 4 O, Al2 shares an edge with 1 Ca, and corners with 5 Ca and 4 Al (Al–O–Al 115 to 130°).", "The crystal lies 20 meV per atom above another structure of this formula, one from the Materials Project in space group P2_1/m. That structure has a formation energy of −3.327 eV per atom and 10.3 Å³ per atom, and is listed with 14 atoms in its primitive cell. On its own mesh of k-points, that structure's gap is 5.7 eV in r²SCAN. The Materials Project or the COD lists a sample in that space group.", "The relaxed crystal is itself among the listed phases, one from the Materials Project, and the Materials Project or the COD lists a sample in its space group.", "No moments survive from a start with parallel spins.", "The band gap is direct, at Γ."]}, "run_times": {"relaxation_and_ground_state": ["The learned potential PET-MAD, first guess at the structure, which DFT may not use (42 atoms): 28 s on 4 vCPUs (Intel Xeon).", "r²SCAN single point, 2 runs (42 atoms): 14 s (3×3×3 k-mesh, spin-polarised) and 18 s (5×5×5 k-mesh) on 16 vCPUs (AMD EPYC).", "r²SCAN relaxation (42 atoms, 3×3×3 k-mesh, 4 steps): 9 s on 16 vCPUs (AMD EPYC).", "r²SCAN single point with band energies (42 atoms, 3×3×3 k-mesh, bands at 47 k-points): 38 s on 16 vCPUs (AMD EPYC).", "r²SCAN single point with band energies (42 atoms, 3×3×3 k-mesh, bands at 3 k-points): 26 s on 4 vCPUs (AMD EPYC).", "Together these used 25 vCPU-minutes."]}}